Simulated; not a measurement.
{"formula": "C12H14BiBr5N2", "space_group": "P2_1", "property": "Bader charges", "method": {"name": "r²SCAN+rVV10, with Bader's analysis of the density", "program": "our DFT code", "known_error": "In our tests on over 100 crystals, our DFT code's and VASP's mean charges of an element differed by 0.01 e in the median, and by about 0.3 e at most, in perchlorates, where our DFT code's match a calculation with all the electrons."}, "notes": ["Sites are numbered by element in the order of the structure's list, and are given only where an element's atoms differ by 0.05 e or more.", "A Bader charge is not an oxidation state: in a salt it's usually smaller, and in an alloy it also counts how the atoms share the space.", "Our own script averages the atoms' charges, and gives any maximum of the density on a bond between two like atoms of a non-metal or metalloid to those atoms.", "The values leave out spin–orbit coupling.", "The remaining notes are on the crystal's structure and ground state.", "Without spin–orbit coupling, the gap in r²SCAN+rVV10 of a compound of Pb, Bi or Po can be far wider than the real one, as it is in PbTe and Bi₂Te₃.", "With spin–orbit coupling a gap in r²SCAN+rVV10 is usually too narrow, so it needn't be nearer the real one than the gap without."], "values": {"mean_charges_e": {"N": -1.35, "H": 0.12, "Bi": 1.54, "C": 0.22, "Br": -0.63}, "charges_of_unlike_sites_e": {"H1": 0.1, "H2": 0.09, "H3": 0.1, "H4": 0.09, "H5": 0.1, "H6": 0.09, "H7": 0.15, "H8": 0.15, "H9": 0.12, "H10": 0.12, "H11": 0.13, "H12": 0.16, "H13": 0.12, "H14": 0.16, "C1": 0.03, "C2": 0.03, "C3": 0.26, "C4": 0.26, "C5": 0.48, "C6": 0.48, "C7": 0.04, "C8": 0.04, "C9": 0.03, "C10": 0.46, "C11": 0.03, "C12": 0.46, "Br1": -0.58, "Br2": -0.63, "Br3": -0.63, "Br4": -0.64, "Br5": -0.64}, "mean_basin_volumes_Å3": {"N": 11.5, "H": 6.0, "Bi": 22.0, "C": 10.6, "Br": 41.4}}, "structure": {"cell": {"a": 5.815, "b": 16.371, "c": 10.116, "beta": 101.72}, "sites": [["N", "2a", 0.0202, 0.0041, 0.3555], ["N", "2a", 0.0212, 0.0951, 0.8471], ["H", "2a", -0.0164, 0.4715, 0.2052], ["H", "2a", 0.1087, 0.4942, 0.0635], ["H", "2a", 0.206, 0.1021, 0.4583], ["H", "2a", 0.104, 0.6016, 0.5448], ["H", "2a", 0.0018, 0.1286, 0.3086], ["H", "2a", 0.2045, 0.9969, 0.9503], ["H", "2a", 0.1837, 0.4714, 0.5069], ["H", "2a", 0.2488, 0.6191, 0.0525], ["H", "2a", 0.2774, 0.7639, 0.1161], ["H", "2a", 0.1987, 0.3266, 0.569], ["H", "2a", 0.2257, 0.886, 0.1387], ["H", "2a", 0.231, 0.0288, 0.2186], ["H", "2a", 0.2975, 0.2237, 0.6784], ["H", "2a", 0.2979, 0.0793, 0.7497], ["Bi", "2a", 0.4958, 0.2995, 0.2444], ["C", "2a", 0.009, 0.8426, 0.2759], ["C", "2a", 0.0048, 0.2574, 0.7712], ["C", "2a", 0.0337, 0.0086, 0.8855], ["C", "2a", 0.0316, 0.0899, 0.3979], ["C", "2a", 0.1344, 0.6454, 0.1134], ["C", "2a", 0.0956, 0.449, 0.5843], ["C", "2a", 0.1461, 0.7266, 0.1495], ["C", "2a", 0.1035, 0.3681, 0.6218], ["C", "2a", 0.1337, 0.9011, 0.2183], ["C", "2a", 0.1375, 0.9809, 0.2599], ["C", "2a", 0.1706, 0.204, 0.7367], ["C", "2a", 0.1756, 0.1237, 0.7755], ["Br", "2a", 0.0034, 0.2977, 0.2357], ["Br", "2a", 0.4263, 0.7228, 0.4993], ["Br", "2a", 0.4251, 0.3791, 0.9902], ["Br", "2a", 0.4722, 0.9574, 0.6313], ["Br", "2a", 0.4706, 0.1417, 0.1224]], "relaxed_in": "r²SCAN+rVV10", "starting_structure": "a measured one from the Crystallography Open Database"}, "ground_state": {"method": "r²SCAN+rVV10", "program": "our DFT code", "energy_above_hull_meV_per_atom": 163, "magnetic_order": "none"}, "run_times": {"this_property": ["Our DFT code, r²SCAN+rVV10 single point with Bader charges (68 atoms, 48 k-points): 72 s on 16 vCPUs (AMD EPYC)."]}}